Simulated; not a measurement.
{"series": "On α-AlF₃(01-12) at its sixfold site, one Al atom takes one CH₃COO after another", "what_changes": "their number", "about": "These values are gathered from the members' own records, and the series may have further members that aren't given here. A pair of members is compared in the methods that have both. The methods disagree on it if two put it in opposite orders, each by more than any stated margin, and it's otherwise too close to tell if one is within that margin. Signs are counted likewise. A percentage is null where the mean size is within the margin. Agreement between methods doesn't show that they're right.", "quantities": [{"quantity": "the energy to take up the last ligand from its acid, in eV", "methods_and_checks": ["A model of a step in thermal atomic layer etching. Materials and reagents are varied systematically, so this pair needn't be a known or workable etch. Each value is the energy of its equation's right side less the left, so a large positive one is a very unfavourable step. What isn't in square brackets is a gas. Each gas is the one written molecule, though some would condense or form dimers, as those of Al and Ga do strongly. Plane-wave PAW DFT, with no zero-point terms. Learned potentials proposed the structures, r²SCAN+rVV10 converged them, and any other method is a single point on those. RPBE has no dispersion term, so can put a state that dispersion binds, as it does a large adsorbed molecule, far too high. This sort missed our check against the temperatures at which chlorosilanes and TiCl₄ begin to etch fluoride powders, which tests only an order. Over 17 cases, the energy of an atom's whole removal from one flat face in r²SCAN+rVV10 put 28 of 38 like pairs (74%) in the measured order, where the mark was 75% and chance gives 50%. Those cases rest on seven slabs, and no other ligand or sort of surface was tested. With two or more ligands on the atom, one search alone can miss a far lower form. "], "members": [{"member": "1", "note": "[surface] + CH₃COOH → [Al with 1 CH₃COO] + HF.", "r²SCAN+rVV10": -1.26, "HSE06-D3(BJ)": -1.21, "rev-vdW-DF2": -1.12, "RPBE": -0.57, "ωB97M-V": -1.28}, {"member": "2", "note": "[Al with 1 CH₃COO] + CH₃COOH → [Al with 2 CH₃COO] + HF. By a learned potential, the surface with 2 CH₃COO on its Al atom and 2 F fewer is metastable by about 0.8 eV.", "r²SCAN+rVV10": -0.42, "HSE06-D3(BJ)": -0.34, "rev-vdW-DF2": -0.29, "RPBE": 0.45, "ωB97M-V": -0.46}, {"member": "3", "note": "[Al with 2 CH₃COO] + CH₃COOH → [Al with 3 CH₃COO] + HF. By a learned potential, the surface with 3 CH₃COO on its Al atom and 3 F fewer is metastable by about 1.3 eV.", "r²SCAN+rVV10": 0.15, "HSE06-D3(BJ)": 0.21, "rev-vdW-DF2": 0.25, "RPBE": 1.07, "ωB97M-V": 0.1}], "agreement": {"margin": 0.03, "all methods but RPBE": {"on_each_member's_sign": {"agree": 3, "disagree": 0}, "on_each_pair's_order": {"agree": 3, "disagree": 0}}, "all methods": {"on_each_member's_sign": {"agree": 2, "disagree": 1}, "on_each_pair's_order": {"agree": 3, "disagree": 0}}, "HSE06-D3(BJ) against r²SCAN+rVV10": {"on_each_member's_sign": {"agree": 3, "disagree": 0}, "on_each_pair's_order": {"agree": 3, "disagree": 0}, "mean_difference": 0.0633, "mean_absolute_difference_as_percent_of_the_mean_size": 10.4, "mean_absolute_difference_in_changes_between_members_as_percent_of_their_mean_size": 2.1}, "rev-vdW-DF2 against r²SCAN+rVV10": {"on_each_member's_sign": {"agree": 3, "disagree": 0}, "on_each_pair's_order": {"agree": 3, "disagree": 0}, "mean_difference": 0.123, "mean_absolute_difference_as_percent_of_the_mean_size": 20.2, "mean_absolute_difference_in_changes_between_members_as_percent_of_their_mean_size": 2.8}, "ωB97M-V against r²SCAN+rVV10": {"on_each_member's_sign": {"agree": 3, "disagree": 0}, "on_each_pair's_order": {"agree": 3, "disagree": 0}, "mean_difference": -0.0367, "mean_absolute_difference_as_percent_of_the_mean_size": 6.0, "mean_absolute_difference_in_changes_between_members_as_percent_of_their_mean_size": 2.1}, "RPBE against r²SCAN+rVV10": {"on_each_member's_sign": {"agree": 2, "disagree": 1}, "on_each_pair's_order": {"agree": 3, "disagree": 0}, "mean_difference": 0.827, "mean_absolute_difference_as_percent_of_the_mean_size": 135.5, "mean_absolute_difference_in_changes_between_members_as_percent_of_their_mean_size": 16.3}}}, {"quantity": "the energy for the atom to leave with its ligands, in eV", "methods_and_checks": ["A model of a step in thermal atomic layer etching. Materials and reagents are varied systematically, so this pair needn't be a known or workable etch. Each value is the energy of its equation's right side less the left, so a large positive one is a very unfavourable step. What isn't in square brackets is a gas. Each gas is the one written molecule, though some would condense or form dimers, as those of Al and Ga do strongly. Plane-wave PAW DFT, with no zero-point terms. Learned potentials proposed the structures, r²SCAN+rVV10 converged them, and any other method is a single point on those. RPBE has no dispersion term, so can put a state that dispersion binds, as it does a large adsorbed molecule, far too high. This sort missed our check against the temperatures at which chlorosilanes and TiCl₄ begin to etch fluoride powders, which tests only an order. Over 17 cases, the energy of an atom's whole removal from one flat face in r²SCAN+rVV10 put 28 of 38 like pairs (74%) in the measured order, where the mark was 75% and chance gives 50%. Those cases rest on seven slabs, and no other ligand or sort of surface was tested. With two or more ligands on the atom, one search alone can miss a far lower form. "], "members": [{"member": "1", "note": "[Al with 1 CH₃COO] → [vacancy] + AlF₂(CH₃COO). In r²SCAN+rVV10 the vacancy can heal by 0.8 eV.", "r²SCAN+rVV10": 6.52, "HSE06-D3(BJ)": 6.02, "rev-vdW-DF2": 5.53, "RPBE": 3.58, "ωB97M-V": 6.33}, {"member": "2", "note": "[Al with 2 CH₃COO] → [vacancy] + AlF(CH₃COO)₂. By a learned potential, the surface with 2 CH₃COO on its Al atom and 2 F fewer is metastable by about 0.8 eV. In r²SCAN+rVV10 the vacancy can heal by 0.8 eV.", "r²SCAN+rVV10": 7.0, "HSE06-D3(BJ)": 6.41, "rev-vdW-DF2": 5.93, "RPBE": 3.36, "ωB97M-V": 6.84}, {"member": "3", "note": "[Al with 3 CH₃COO] → [vacancy] + Al(CH₃COO)₃. By a learned potential, the surface with 3 CH₃COO on its Al atom and 3 F fewer is metastable by about 1.3 eV. In r²SCAN+rVV10 the vacancy can heal by 0.8 eV.", "r²SCAN+rVV10": 6.86, "HSE06-D3(BJ)": 6.23, "rev-vdW-DF2": 5.75, "RPBE": 2.54, "ωB97M-V": 6.74}], "agreement": {"margin": 0.03, "all methods but RPBE": {"on_each_member's_sign": {"agree": 3, "disagree": 0}, "on_each_pair's_order": {"agree": 3, "disagree": 0}}, "all methods": {"on_each_member's_sign": {"agree": 3, "disagree": 0}, "on_each_pair's_order": {"agree": 1, "disagree": 2}}, "HSE06-D3(BJ) against r²SCAN+rVV10": {"on_each_member's_sign": {"agree": 3, "disagree": 0}, "on_each_pair's_order": {"agree": 3, "disagree": 0}, "mean_difference": -0.573, "mean_absolute_difference_as_percent_of_the_mean_size": 8.4, "mean_absolute_difference_in_changes_between_members_as_percent_of_their_mean_size": 27.1}, "rev-vdW-DF2 against r²SCAN+rVV10": {"on_each_member's_sign": {"agree": 3, "disagree": 0}, "on_each_pair's_order": {"agree": 3, "disagree": 0}, "mean_difference": -1.06, "mean_absolute_difference_as_percent_of_the_mean_size": 15.6, "mean_absolute_difference_in_changes_between_members_as_percent_of_their_mean_size": 25.0}, "ωB97M-V against r²SCAN+rVV10": {"on_each_member's_sign": {"agree": 3, "disagree": 0}, "on_each_pair's_order": {"agree": 3, "disagree": 0}, "mean_difference": -0.157, "mean_absolute_difference_as_percent_of_the_mean_size": 2.3, "mean_absolute_difference_in_changes_between_members_as_percent_of_their_mean_size": 14.6}, "RPBE against r²SCAN+rVV10": {"on_each_member's_sign": {"agree": 3, "disagree": 0}, "on_each_pair's_order": {"agree": 1, "disagree": 2}, "mean_difference": -3.63, "mean_absolute_difference_as_percent_of_the_mean_size": 53.5, "mean_absolute_difference_in_changes_between_members_as_percent_of_their_mean_size": 287.5}}}, {"quantity": "the energy of the whole removal from this site, in eV", "methods_and_checks": ["A model of a step in thermal atomic layer etching. Materials and reagents are varied systematically, so this pair needn't be a known or workable etch. Each value is the energy of its equation's right side less the left, so a large positive one is a very unfavourable step. What isn't in square brackets is a gas. Each gas is the one written molecule, though some would condense or form dimers, as those of Al and Ga do strongly. Plane-wave PAW DFT, with no zero-point terms. Learned potentials proposed the structures, r²SCAN+rVV10 converged them, and any other method is a single point on those. RPBE has no dispersion term, so can put a state that dispersion binds, as it does a large adsorbed molecule, far too high. This sort missed our check against the temperatures at which chlorosilanes and TiCl₄ begin to etch fluoride powders, which tests only an order. Over 17 cases, the energy of an atom's whole removal from one flat face in r²SCAN+rVV10 put 28 of 38 like pairs (74%) in the measured order, where the mark was 75% and chance gives 50%. Those cases rest on seven slabs, and no other ligand or sort of surface was tested. With two or more ligands on the atom, one search alone can miss a far lower form. "], "members": [{"member": "1", "note": "[surface] + CH₃COOH → [vacancy] + AlF₂(CH₃COO) + HF. In r²SCAN+rVV10 the vacancy can heal by 0.8 eV.", "r²SCAN+rVV10": 5.26, "HSE06-D3(BJ)": 4.8, "rev-vdW-DF2": 4.41, "RPBE": 3.01, "ωB97M-V": 5.04}, {"member": "2", "note": "[surface] + 2 CH₃COOH → [vacancy] + AlF(CH₃COO)₂ + 2 HF. In r²SCAN+rVV10 the vacancy can heal by 0.8 eV.", "r²SCAN+rVV10": 5.31, "HSE06-D3(BJ)": 4.86, "rev-vdW-DF2": 4.52, "RPBE": 3.24, "ωB97M-V": 5.1}, {"member": "3", "note": "[surface] + 3 CH₃COOH → [vacancy] + Al(CH₃COO)₃ + 3 HF. In r²SCAN+rVV10 the vacancy can heal by 0.8 eV.", "r²SCAN+rVV10": 5.32, "HSE06-D3(BJ)": 4.89, "rev-vdW-DF2": 4.59, "RPBE": 3.49, "ωB97M-V": 5.1}], "agreement": {"margin": 0.03, "all methods but RPBE": {"on_each_member's_sign": {"agree": 3, "disagree": 0}, "on_each_pair's_order": {"agree": 2, "disagree": 0, "too_close_to_tell": 1}}, "all methods": {"on_each_member's_sign": {"agree": 3, "disagree": 0}, "on_each_pair's_order": {"agree": 2, "disagree": 0, "too_close_to_tell": 1}}, "HSE06-D3(BJ) against r²SCAN+rVV10": {"on_each_member's_sign": {"agree": 3, "disagree": 0}, "on_each_pair's_order": {"agree": 2, "disagree": 0, "too_close_to_tell": 1}, "mean_difference": -0.447, "mean_absolute_difference_as_percent_of_the_mean_size": 8.4, "mean_absolute_difference_in_changes_between_members_as_percent_of_their_mean_size": 50.0}, "rev-vdW-DF2 against r²SCAN+rVV10": {"on_each_member's_sign": {"agree": 3, "disagree": 0}, "on_each_pair's_order": {"agree": 2, "disagree": 0, "too_close_to_tell": 1}, "mean_difference": -0.79, "mean_absolute_difference_as_percent_of_the_mean_size": 14.9, "mean_absolute_difference_in_changes_between_members_as_percent_of_their_mean_size": 200.0}, "ωB97M-V against r²SCAN+rVV10": {"on_each_member's_sign": {"agree": 3, "disagree": 0}, "on_each_pair's_order": {"agree": 2, "disagree": 0, "too_close_to_tell": 1}, "mean_difference": -0.217, "mean_absolute_difference_as_percent_of_the_mean_size": 4.1, "mean_absolute_difference_in_changes_between_members_as_percent_of_their_mean_size": 16.7}, "RPBE against r²SCAN+rVV10": {"on_each_member's_sign": {"agree": 3, "disagree": 0}, "on_each_pair's_order": {"agree": 2, "disagree": 0, "too_close_to_tell": 1}, "mean_difference": -2.05, "mean_absolute_difference_as_percent_of_the_mean_size": 38.7, "mean_absolute_difference_in_changes_between_members_as_percent_of_their_mean_size": 700.0}}}, {"quantity": "the energy of the whole removal from the bulk crystal, in eV", "methods_and_checks": ["A model of a step in thermal atomic layer etching. Materials and reagents are varied systematically, so this pair needn't be a known or workable etch. Each value is the energy of its equation's right side less the left, so a large positive one is a very unfavourable step. What isn't in square brackets is a gas. Each gas is the one written molecule, though some would condense or form dimers, as those of Al and Ga do strongly. Plane-wave PAW DFT, with no zero-point terms. Learned potentials proposed the structures, r²SCAN+rVV10 converged them, and any other method is a single point on those. RPBE has no dispersion term, so can put a state that dispersion binds, as it does a large adsorbed molecule, far too high. This sort missed our check against the temperatures at which chlorosilanes and TiCl₄ begin to etch fluoride powders, which tests only an order. Over 17 cases, the energy of an atom's whole removal from one flat face in r²SCAN+rVV10 put 28 of 38 like pairs (74%) in the measured order, where the mark was 75% and chance gives 50%. Those cases rest on seven slabs, and no other ligand or sort of surface was tested. With two or more ligands on the atom, one search alone can miss a far lower form. "], "members": [{"member": "1", "note": "[Al's share of the crystal] + CH₃COOH → AlF₂(CH₃COO) + HF.", "r²SCAN+rVV10": 2.93, "HSE06-D3(BJ)": 2.64, "rev-vdW-DF2": 2.42, "RPBE": 1.5, "ωB97M-V": 2.77}, {"member": "2", "note": "[Al's share of the crystal] + 2 CH₃COOH → AlF(CH₃COO)₂ + 2 HF.", "r²SCAN+rVV10": 2.98, "HSE06-D3(BJ)": 2.7, "rev-vdW-DF2": 2.54, "RPBE": 1.73, "ωB97M-V": 2.83}, {"member": "3", "note": "[Al's share of the crystal] + 3 CH₃COOH → Al(CH₃COO)₃ + 3 HF.", "r²SCAN+rVV10": 2.99, "HSE06-D3(BJ)": 2.73, "rev-vdW-DF2": 2.6, "RPBE": 1.98, "ωB97M-V": 2.83}], "agreement": {"margin": 0.03, "all methods but RPBE": {"on_each_member's_sign": {"agree": 3, "disagree": 0}, "on_each_pair's_order": {"agree": 2, "disagree": 0, "too_close_to_tell": 1}}, "all methods": {"on_each_member's_sign": {"agree": 3, "disagree": 0}, "on_each_pair's_order": {"agree": 2, "disagree": 0, "too_close_to_tell": 1}}, "HSE06-D3(BJ) against r²SCAN+rVV10": {"on_each_member's_sign": {"agree": 3, "disagree": 0}, "on_each_pair's_order": {"agree": 2, "disagree": 0, "too_close_to_tell": 1}, "mean_difference": -0.277, "mean_absolute_difference_as_percent_of_the_mean_size": 9.3, "mean_absolute_difference_in_changes_between_members_as_percent_of_their_mean_size": 50.0}, "rev-vdW-DF2 against r²SCAN+rVV10": {"on_each_member's_sign": {"agree": 3, "disagree": 0}, "on_each_pair's_order": {"agree": 2, "disagree": 0, "too_close_to_tell": 1}, "mean_difference": -0.447, "mean_absolute_difference_as_percent_of_the_mean_size": 15.1, "mean_absolute_difference_in_changes_between_members_as_percent_of_their_mean_size": 200.0}, "ωB97M-V against r²SCAN+rVV10": {"on_each_member's_sign": {"agree": 3, "disagree": 0}, "on_each_pair's_order": {"agree": 2, "disagree": 0, "too_close_to_tell": 1}, "mean_difference": -0.157, "mean_absolute_difference_as_percent_of_the_mean_size": 5.3, "mean_absolute_difference_in_changes_between_members_as_percent_of_their_mean_size": 16.7}, "RPBE against r²SCAN+rVV10": {"on_each_member's_sign": {"agree": 3, "disagree": 0}, "on_each_pair's_order": {"agree": 2, "disagree": 0, "too_close_to_tell": 1}, "mean_difference": -1.23, "mean_absolute_difference_as_percent_of_the_mean_size": 41.5, "mean_absolute_difference_in_changes_between_members_as_percent_of_their_mean_size": 700.0}}}]}